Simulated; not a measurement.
{"formula": "MgNi9Sb2", "space_group": "P4/mmm", "property": "magnetic moments under pressure", "method": {"name": "r²SCAN, from cells of slightly less and more volume with the shape and atoms relaxed, at 0 K", "program": "dft", "known_error": "In our tests of r²SCAN on three strongly magnetic metals, the net moment's fall with pressure was within 12% of the measured one in two of them, but three times too small in YFe₂, and in 29 crystals whose d ln m/d ln V was 1 or more, another meta-GGA found no magnetic order in half, and typically differed by a factor of two in the rest."}, "notes": ["The values leave out spin–orbit coupling.", "The remaining notes are on the crystal's structure and ground state.", "r²SCAN can give a metal moments that are too large, or that the real one lacks, and can choose the wrong order."], "values": {"log_moment_slope_with_log_volume": 3.24, "hydrostatic_bulk_modulus_GPa": 172}, "structure": {"cell": {"a": 3.673, "c": 10.923}, "sites": [["Mg", "1a", 0, 0, 0], ["Ni", "1c", 0.5, 0.5, 0], ["Ni", "2e", 0, 0.5, 0.5], ["Ni", "2h", 0.5, 0.5, 0.3355], ["Ni", "4i", 0, 0.5, 0.1629], ["Sb", "2g", 0, 0, 0.3272]], "relaxed_in": "r²SCAN", "starting_structure": "a calculated one from the Alexandria database"}, "ground_state": {"method": "r²SCAN", "program": "dft", "energy_above_hull_meV_per_atom": 59, "magnetic_order": "ferromagnetic"}, "notes_on_the_results": {"notes": ["With 2% less and more volume (steps of 0.02 in ln V), and the shape and atoms relaxed, in the same magnetic order, the pressure changes by +3.62 and −3.27 GPa, which is a bulk modulus of 172 GPa. Each 1% of volume changes a by 0.32% and c by 0.37%.", "The integral of the spin density's size, which is 0.22 μB per atom, changes by −6.50% when squeezed and by +6.45% when stretched, so d ln m/d ln V is 3.24. The net moment changes by −0.016 and +0.019 μB per formula unit."]}, "run_times": {"this_property": ["r²SCAN relaxation in a fixed cell, 7 runs (12 atoms, 588 k-points, spin-polarised): from 10 s (1 step) to 68 s (4 steps) on 16 vCPUs, summing to 4.3 min."]}}